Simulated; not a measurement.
{"formula": "Cs2AgBiCl6", "space_group": "Fm-3m", "property": "the elastic constants, and the bulk, shear and Young's moduli", "method": {"name": "small strains, starting from the crystal as relaxed in optB86b-vdW", "program": "VASP 6.6.1", "run_in": "optB86b-vdW", "as_run": ["VASP strained the relaxed crystal, in optB86b-vdW."], "in_general": "The cell is strained slightly along each independent direction, its atoms are relaxed, and the elastic constants are read from the stresses, in the ground state's own method and magnetic order. The moduli are Hill's means for a dense polycrystal at 0 K. They say how a perfect crystal gives at first, and nothing of when it yields or breaks. Our DFT code, VASP or ABINIT gives the forces and stresses, and our own scripts fit the constants to them. Outside our DFT code they also relax the atoms, and they correct VASP's stress for its cutoff."}, "notes": ["VASP strained the relaxed crystal, in optB86b-vdW."], "structure": {"cell": {"a": 10.748}, "sites": [["Cs", "8c", 0.25, 0.25, 0.25], ["Ag", "4a", 0, 0, 0], ["Bi", "4b", 0.5, 0.5, 0.5], ["Cl", "24e", 0.2481, 0, 0]], "relaxed_in": "optB86b-vdW", "starting_structure": "a measured one from the Crystallography Open Database"}, "values": {"bulk_modulus_in_GPa": 30, "shear_modulus_in_GPa": 11, "Young's_modulus_in_GPa": 29}, "notes_on_the_results": {"notes": ["Elastic constants in GPa (atoms relaxed under strains of about 1%): C₁₁ = 49.9, C₁₂ = 19.7, C₄₄ = 8.6.", "A polycrystal, by Hill's mean: bulk modulus 29.7 GPa, shear modulus 10.8 GPa, Young's modulus 28.9 GPa, Poisson's ratio 0.34."]}, "run_times": {"this_calculation": ["The learned potential PET-OMat, finite-difference Hessian to precondition DFT's relaxation, 3 runs (10 atoms): 10 to 12 s each on 4 vCPUs (AMD EPYC), summing to 33 s.", "VASP, optB86b-vdW relaxation in a fixed cell for the elastic constants, 3 runs (10 atoms, 4×4×4 k-mesh): from 87 s (2 steps) to 3.7 min (3 steps) on 16 vCPUs (AMD EPYC), summing to 7.3 min.", "Together these used 2.0 vCPU-hours."]}}